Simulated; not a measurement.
{"formula": "Nb2Ir2GaSb", "space_group": "I-42d", "property": "band gap under pressure", "method": {"name": "r²SCAN, from cells of slightly less and more volume with the shape and atoms relaxed, at 0 K", "program": "dft", "known_error": "In our tests of r²SCAN on nine mostly stiff crystals without moments, the gap's dE/d ln V was on average 1.0 eV from the measured one and its dE/dP 7 meV per GPa, though a soft crystal's error per GPa can be many times that."}, "notes": ["The slopes leave out spin–orbit coupling, which can change them.", "The remaining notes are on the crystal's structure and ground state.", "In an intermetallic compound, boride, carbide or silicide of a transition metal, the gap in r²SCAN can be too wide as well as too narrow."], "caution": "Some of these results are doubtful; see the notes after them.", "values": {"gap_slope_with_pressure_meV_per_GPa": -2.9, "gap_slope_with_log_volume_eV": 0.55, "least_direct_gap_slope_with_log_volume_eV": 0.55, "hydrostatic_bulk_modulus_GPa": 191}, "structure": {"cell": {"a": 6.107, "c": 12.198}, "sites": [["Nb", "8c", 0, 0, 0.2445], ["Ir", "8d", 0.2458, 0.25, 0.125], ["Ga", "4a", 0, 0, 0], ["Sb", "4b", 0, 0, 0.5]], "relaxed_in": "r²SCAN", "starting_structure": "a calculated one from the Open Quantum Materials Database"}, "ground_state": {"method": "r²SCAN", "program": "dft", "energy_above_hull_meV_per_atom": 0, "band_gap_eV": 0.55, "band_gap_with_spin_orbit_eV": 0.53, "magnetic_order": "none"}, "notes_on_the_results": {"notes": ["With 2% less and more volume (steps of 0.02 in ln V), and the shape and atoms relaxed, the pressure changes by +4.00 and −3.65 GPa, which is a bulk modulus of 191 GPa. Each 1% of volume changes a by 0.33% and c by 0.34%.", "The r²SCAN gap changes by −12 meV when squeezed and by +10 meV when stretched, so dE/d ln V is 0.55 eV and dE/dP is −2.9 meV per GPa.", "The gap stays direct, so the least direct gap has nearly the same slope.", "A slope of under 1 eV in the volume is within the method's error, so even its sign is unsure."]}, "run_times": {"this_property": ["r²SCAN relaxation in a fixed cell, 5 runs (12 atoms, 200 k-points): from 10 s (1 step) to 17 s (4 steps) on 16 vCPUs (AMD EPYC), summing to 72 s.", "r²SCAN single point with band energies, 3 runs (12 atoms, 5×5×5 k-mesh, bands at 31 k-points): 26 to 29 s each on 4 vCPUs (AMD EPYC), summing to 81 s.", "Together these used 25 vCPU-minutes."]}}